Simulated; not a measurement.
{"formula": "YbCu4Al8", "space_group": "I4/mmm", "property": "orbital make-up of the electronic states", "method": {"name": "r²SCAN, with Löwdin's projections of the states", "program": "our DFT code", "known_error": "In our tests on 61 crystals, our DFT code and VASP agreed within 0.05 eV on a centre and 1 point on a share nine times in ten, but another choice of orbitals often changes a share by 10 to 60% of itself, and typically moves a centre by 0.1 eV, or by 0.3 for an early metal's d and 0.7 for a metal's p."}, "notes": ["Our DFT code projects the states on free atoms' orbitals, made orthogonal by Löwdin's method, and our own script averages over energy, so counts and shares are approximate.", "A shell's centre is the mean energy of the middle 80% of its filled states, over all its element's atoms, and its marks are the means around their 10% and 90% points. Its count includes its share of the bonds, so a formally empty shell has one too.", "Energies are from the Fermi level, and states are counted down to −12 eV, or −17 for Yb 5d and Al 3p. A shell may have gaps between its marks, so its centre is a mean and needn't be a level. Weight in a distant band can pull a mark far out, and the centre too.", "Densities of states are of both spins, and are converged to about 5%, except beside narrow peaks and in dips. Those at the Fermi level are averaged over about 0.1 eV, so beside a steep edge they take in its tail.", "The rest of the states lies in shells that aren't named, such as most elements' outer s, or in no orbital, as between the atoms. Most metals' empty p shells aren't projected on, so their neighbours' counts and shares take in part of that weight.", "The d shell of Yb is wide enough to take in part of the neighbours' states, so its weight in the filled states and at the Fermi level can be too high.", "These states are calculated without spin–orbit coupling, which would split Yb 4f.", "The remaining notes are on the crystal's structure and ground state.", "r²SCAN binds trivalent Yb too weakly, by about 0.6 eV for each Yb atom beyond its usual error, and divalent YbCl₂ by 0.4, in our tests against measurement. It also puts Yb's filled 4f levels too high, which narrows the gap of a compound of divalent Yb or closes it."], "values": {"filled_shells": {"Yb 5d": {"electrons_per_atom": 2.5, "centre_eV": -3.49, "lower_mark_eV": -8.4, "upper_mark_eV": -0.7}, "Yb 4f": {"electrons_per_atom": 13.7, "centre_eV": -0.52, "lower_mark_eV": -0.6, "upper_mark_eV": -0.4}, "Cu 3d": {"electrons_per_atom": 9.7, "centre_eV": -4.32, "lower_mark_eV": -5.4, "upper_mark_eV": -3.2}, "Al 3p": {"electrons_per_atom": 2.3, "centre_eV": -4.33, "lower_mark_eV": -8.6, "upper_mark_eV": -1.1}}, "states_at_the_fermi_level_per_eV_per_atom": 0.24, "mean_states_per_eV_per_atom_in_ranges_from_the_fermi_level": {"−1.5 to 0 eV": 0.94, "−0.3 to 0 eV": 0.29, "0 to 0.3 eV": 0.24, "0 to 1.5 eV": 0.36}, "shares_at_the_fermi_level_percent": {"Al 3p": 40, "Yb 4f": 16, "Yb 5d": 11, "Cu 3d": 7, "the rest": 25}, "states_at_the_fermi_level_per_eV_per_atom_of_its_element": {"Yb 5d": 0.36, "Yb 4f": 0.49, "Cu 3d": 0.056, "Al 3p": 0.16}}, "structure": {"cell": {"a": 8.73, "c": 5.078}, "sites": [["Yb", "2a", 0, 0, 0], ["Cu", "8f", 0.25, 0.25, 0.25], ["Al", "8i", 0.3472, 0, 0], ["Al", "8j", 0.2811, 0.5, 0]], "relaxed_in": "r²SCAN", "starting_structure": "a calculated one from the Materials Project"}, "ground_state": {"method": "r²SCAN", "program": "our DFT code", "energy_above_hull_meV_per_atom": 0, "magnetic_order": "none"}, "notes_on_the_results": {"notes": ["Within 1.5 eV of the Fermi level the density of states, per eV and atom and averaged over about 0.1 eV, is highest (4.56) at −0.50 eV. It stays above half of that from −0.62 to −0.43 eV. Within 1.5 eV of the Fermi level it is lowest (0.23) at +0.45 eV.", "The remaining notes are on the crystal's structure and ground state.", "Spin–orbit coupling takes the ground state's density of states at the Fermi level from 0.24 to 0.31 per eV per atom."]}, "run_times": {"this_property": ["Our DFT code, r²SCAN single point with density of states (13 atoms, 8×8×8 k-mesh, 15×15×15 k-mesh for the density of states): 42 s on 16 vCPUs (AMD EPYC)."]}}